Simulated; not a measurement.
{"formula": "SrLaY2S4", "space_group": "P2/m", "property": "electric field gradients and quadrupole couplings", "method": {"name": "r²SCAN", "program": "dft", "known_error": "In our tests on 74 crystals, 83 quadrupole couplings of various elements lay typically 10% from the measured ones, and within 25% four times in five, though small ones can be far off."}, "notes": ["The gradients are for atoms at rest. Vzz is the tensor's principal value of largest size. A coupling is the size of eQVzz/h, for the isotope's tabulated quadrupole moment Q (Stone, IAEA, INDC(NDS)-0833, 2021). A site's number counts its element's sites in the structure's order."], "values": {"sites": {"Sr": {"Vzz_1e21_V_per_m2": -1.32, "asymmetry": 0.48, "isotope": "87Sr", "quadrupole_coupling_size_MHz": 9.75, "highest_NQR_line_MHz": 1.59}, "La": {"Vzz_1e21_V_per_m2": -2.68, "asymmetry": 0.3, "Vzz_axis": "at 51° to its shortest bond (to S)", "isotope": "139La", "quadrupole_coupling_size_MHz": 13.4, "highest_NQR_line_MHz": 2.84}, "Y1": {"Vzz_1e21_V_per_m2": 0.7, "asymmetry": 0.3}, "Y2": {"Vzz_1e21_V_per_m2": 0.68, "asymmetry": 0.48}, "S1": {"Vzz_1e21_V_per_m2": -0.23, "asymmetry": 0.15, "isotope": "33S", "quadrupole_coupling_size_MHz": 0.381, "highest_NQR_line_MHz": 0.191}, "S2": {"Vzz_1e21_V_per_m2": -0.18, "asymmetry": 0.59, "isotope": "33S", "quadrupole_coupling_size_MHz": 0.294, "highest_NQR_line_MHz": 0.155}}}, "structure": {"cell": {"a": 7.002, "b": 4.021, "c": 7.058, "beta": 109.11}, "sites": [["Sr", "1a", 0, 0, 0], ["La", "1e", 0.5, 0.5, 0], ["Y", "1f", 0, 0.5, 0.5], ["Y", "1g", 0.5, 0, 0.5], ["S", "2m", 0.2425, 0, 0.7297], ["S", "2n", 0.2565, 0.5, 0.2703]], "relaxed_in": "r²SCAN", "starting_structure": "a calculated one from the Alexandria database"}, "ground_state": {"method": "r²SCAN", "program": "dft", "energy_above_hull_meV_per_atom": 26, "magnetic_order": "none"}, "notes_on_the_results": {"notes": ["At Sr, Y1, Y2, S1 and S2, a coarser mesh of k-points may change the gradient by up to a quarter, or by 0.04 × 10²¹ V/m² where it is small."]}, "run_times": {"this_property": ["r²SCAN single point with electric field gradients, 2 runs (8 atoms): 13 s (960 k-points) and 26 s (2,000 k-points) on 16 vCPUs (AMD EPYC)."]}}